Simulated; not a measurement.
{"formula": "P2TeO7", "space_group": "P-1", "property": "spin–orbit splittings at the band edges", "method": {"name": "r²SCAN with spin–orbit coupling", "program": "dft", "known_error": "In our tests on 11 semiconductors with no atom heavier than tellurium, r²SCAN's split-off energies were typically 5% under the measured ones (in Carrier and Wei, arXiv:cond-mat/0403409), while its gaps are usually too narrow, and its spin splittings have had only one test against measurement (Sakano et al., arXiv:1205.3005)."}, "notes": ["The bands, and so the gap, were made self-consistent with spin–orbit coupling, with no atom moved.", "The crystal has an inversion, which with time reversal keeps every level twofold, so no band's spins are split.", "Coordinates of k are in the reciprocal axes of the conventional cell.", "The remaining notes are on the crystal's structure and ground state.", "The gap in r²SCAN is typically 20 to 30% too narrow, by our tests.", "With spin–orbit coupling a gap in r²SCAN is usually too narrow, so it needn't be nearer the real one than the gap without."], "caution": "The crystal's structure or ground state is in some doubt; see the notes after the results.", "structure": {"cell": {"a": 4.981, "b": 6.706, "c": 8.3, "alpha": 79.11, "beta": 90.04, "gamma": 94.66}, "sites": [["P", "2i", 0.2577, 0.1721, 0.1196], ["P", "2i", 0.1944, 0.4915, 0.2999], ["Te", "2i", 0.2673, 0.1612, 0.7282], ["O", "2i", 0.0906, 0.3243, 0.4332], ["O", "2i", 0.04, 0.8917, 0.8764], ["O", "2i", -0.0105, 0.6368, 0.2163], ["O", "2i", 0.2996, 0.3997, 0.147], ["O", "2i", 0.3922, 0.1876, 0.9486], ["O", "2i", 0.412, 1.038, 0.2496], ["O", "2i", 0.4466, 0.6158, 0.3477]], "relaxed_in": "r²SCAN", "starting_structure": "a guess, made by putting other elements into another crystal's structure, and relaxing or resizing it with learned potentials"}, "values": {"r²SCAN_gap_without_the_coupling_eV": 4.56, "r²SCAN_gap_with_the_coupling_eV": 4.43, "valence_top_at": "zone-boundary point k = (0, 0, 0.5)", "conduction_bottom_at": "zone-boundary point k = (0, 0.5, 0.5)", "valence_spin_splitting_meV": 0, "valence_spin_splitting_coefficient_α_eV_Å": 0, "conduction_spin_splitting_meV": 0, "conduction_spin_splitting_coefficient_α_eV_Å": 0}, "ground_state": {"method": "r²SCAN", "program": "dft", "energy_above_hull_meV_per_atom": 0, "magnetic_order": "none"}, "notes_on_the_results": {"notes": ["Without the coupling, neither edge is a threefold level that lies clear of the other bands, so no split-off energy is given.", "The remaining notes are on the crystal's structure and ground state.", "The crystal's relaxation moved far from the starting structure."]}, "run_times": {"this_property": ["r²SCAN+SOC single point with band energies (20 atoms, 36 k-points, with a search for the band edges over many further k-points): 15 s on 16 vCPUs (AMD EPYC)."]}}